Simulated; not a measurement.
{"formula": "CuGaS2", "space_group": "I-42d", "property": "core-level shift in X-ray photoemission", "of": {"line": "S 2p", "reference": "2H-TaS₂, in space group 194"}, "method": {"name": "r²SCAN without spin–orbit coupling, with a core electron taken out of one atom in a supercell of 64 atoms, and the valence electrons relaxed (ΔSCF). Our own script subtracts the reference crystal's result", "program": "VASP 6.6.1, with our DFT code and pydefect 0.10.1 for a charged supercell's images", "known_error": "In our tests on 31 lines of mostly covalent crystals with a gap and no oxygen or halogen, it missed the measured shifts by 0.3 eV on average, usually too high, and by about 0.9 in diamond, AlN and ZnS, while in ionic oxides most shifts were about 1 eV too high."}, "notes": ["The hole leaves the supercell charged. The screening part includes a correction of +0.26 eV for its periodic images, with the electrons' permittivity of 7.4 that our DFT code gives in r²SCAN.", "Counted from the valence band's top, as the known error's measurements of such crystals are too, a shift tells as much of that top as of the atom's charge. Counted from the Fermi level, as most spectra are, the line would lie higher by up to that top's real distance from the conduction band. The top is r²SCAN's, whose error differs between kinds of state, so a small shift between two crystals with unlike tops may be the functional's.", "A positive shift is a higher binding energy than the reference's. The initial-state part is from the level's depth in the ground state, and the screening part is positive where the hole is screened less well than in the reference. Satellites, vibrations and surfaces are left out.", "The level's depth is from the crystal's own cell, and the screening part from two runs of the supercell with the same settings, with the hole and without. There the hole's atom is a species of its own, and the others may have softer PAW files.", "The reference was calculated at its measured structure.", "The remaining notes are on the crystal's structure and ground state.", "r²SCAN puts Cu's and Ag's filled d levels too high, so such a compound's gap is typically 0.6 to 1.1 eV too narrow, and can close."], "values": {"binding_energy_from_the_valence_band_top_eV": 162.39, "binding_energy_shift_eV": 1.58, "initial_state_part_eV": 1.01, "screening_part_eV": 0.58, "counted_from": "the valence band's top", "reference_counted_from": "the Fermi level"}, "structure": {"cell": {"a": 5.319, "c": 10.511}, "sites": [["Cu", "4a", 0, 0, 0], ["Ga", "4b", 0, 0, 0.5], ["S", "8d", 0.25, 0.25, 0.125]], "relaxed_in": "r²SCAN", "starting_structure": "a measured one from the Crystallography Open Database"}, "ground_state": {"method": "r²SCAN", "program": "our DFT code", "energy_above_hull_meV_per_atom": 0, "magnetic_order": "none"}, "run_times": {"this_property": ["Our DFT code, r²SCAN DFPT permittivity and Born charges with their ground state (8 atoms, 147 k-points, 147-point k-mesh for the density and further k-points of its own for the field's response): 20 s on 16 vCPUs (AMD EPYC).", "pydefect, image-charge correction: 1 s on 4 vCPUs (AMD EPYC).", "Its runs, timed or not, include those on its reference."]}}